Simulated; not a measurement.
{"formula": "TiAu2Zn", "space_group": "Fm-3m", "property": "plasma frequency and Fermi velocity", "method": {"name": "r²SCAN", "program": "The DFT code and BoltzTraP2 26.3.1", "known_error": "In our tests on 28 metals, its plasma frequencies missed the measured ones by 13% in the median and were mostly too high, most of all in the magnets Fe and FeSn, at 1.7 and 2.6 times the measured."}, "notes": ["BoltzTraP2 interpolated the bands from 256 irreducible k-points. The sums over the Fermi surface are at 300 K, without spin–orbit coupling. The plasma frequency is Drude's, unscreened. All electrons are taken to have one mean free path λ, which isn't calculated. Correlations that make electrons heavier are left out."], "values": {"plasma_frequency_eV": 4.98, "rms_fermi_velocity_1e5_m_per_s": 5.49, "resistivity_times_mean_free_path_1e-16_ohm_m2": 11.4}, "structure": {"cell": {"a": 6.376}, "sites": [["Ti", "4a", 0, 0, 0], ["Au", "8c", 0.25, 0.25, 0.25], ["Zn", "4b", 0.5, 0.5, 0.5]], "relaxed_in": "r²SCAN", "starting_structure": "a calculated one from the Materials Project"}, "ground_state": {"method": "r²SCAN", "program": "dft", "energy_above_hull_meV_per_atom": 18, "magnetic_order": "none"}, "notes_on_the_results": {"notes": ["On their own k-mesh, these sums have 0.51 states per eV and atom at the Fermi level."]}, "run_times": {"this_property": ["r²SCAN single point with band energies, 5 runs (4 atoms, 9×9×9 k-mesh): from 6 s (bands at 47 k-points) to 10 s (bands at 320 k-points) on 4 vCPUs (AMD EPYC), summing to 39 s.", "BoltzTraP2, band interpolation and Boltzmann transport, 3 runs (4 atoms, 3 bands): from 8 s (47 irreducible k-points) to 11 s (256 irreducible k-points) on 4 vCPUs (AMD EPYC), summing to 30 s.", "Together these used 4.6 vCPU-minutes."]}}